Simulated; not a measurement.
{"formula": "Sr2GeO4", "space_group": "Pna2_1", "property": "point defect", "of": {"defect": "Li on Sr's site", "site": ["Sr", "4a", 0.2035, 0.7088, 0.142]}, "method": {"name": "HSE06 supercell at one k-point, with the atoms held where r²SCAN left them after a search in PBEsol, and corrected for its size", "program": "VASP 6.6.1, with our DFT code for the band gap and the permittivities, and pydefect 0.10.1 for the correction", "known_error": "Only two deep acceptors' levels were checked, which were 0.06 and 0.13 eV deeper than measured."}, "notes": ["The remaining notes are on the crystal's structure and ground state.", "The gap in r²SCAN is typically 20 to 30% too narrow, by our tests."], "caution": "Some of these results are doubtful; see the notes after them.", "structure": {"cell": {"a": 14.306, "b": 5.877, "c": 9.936}, "sites": [["Sr", "4a", 0.0442, 0.2237, 0], ["Sr", "4a", 0.1209, 0.203, 0.3672], ["Sr", "4a", 0.1286, 0.728, 0.7721], ["Sr", "4a", 0.2035, 0.7088, 0.142], ["Ge", "4a", 0.0207, 0.2723, 0.6536], ["Ge", "4a", 0.2355, 0.7188, 0.486], ["O", "4a", 0.005, 0.0458, 0.7651], ["O", "4a", 0.0301, 0.4782, 0.2221], ["O", "4a", 0.0433, 0.7865, 0.0051], ["O", "4a", 0.1232, 0.82, 0.5186], ["O", "4a", 0.1364, 0.3313, 0.6134], ["O", "4a", 0.2025, 0.1444, 0.135], ["O", "4a", 0.2038, 0.4652, 0.9305], ["O", "4a", 0.2478, 0.5074, 0.3624]], "relaxed_in": "r²SCAN", "starting_structure": "a calculated one from the Materials Project"}, "values": {"host_band_gap_eV": 5.47, "stable_charges": [1, -1], "transition_levels": [{"charges": "+1/-1", "above_valence_band_eV": 0.96, "below_conduction_band_eV": 4.51}]}, "ground_state": {"method": "r²SCAN", "program": "our DFT code", "energy_above_hull_meV_per_atom": 0, "magnetic_order": "none"}, "notes_on_the_results": {"notes": ["Charges from +1 to −1 were calculated, in a supercell of 112 atoms whose images lie 11.5 Å apart. There, at one mean-value k-point, away from Γ, VASP relaxed ten defect structures with PBEsol, and then, with r²SCAN, the best at each charge that the defect held. A relaxation stops, often at its first step in the second functional, once it is predicted to gain under 4 meV more in the first or 8 meV in the second, and that gain is counted. One that runs out of steps may have up to 50 meV left. The size correction (after Kumagai and Oba) uses a static permittivity of 12.1 to 13.5 by axis. Of three sites it is on the one that is lowest at a charge of −1, by 0.20 and 0.50 eV in PBEsol. Its other charges were started only there, and on another site its levels may differ. Of the four sites that Sr has, only three were calculated.", "VASP then ran HSE06 on three of the defect's structures and on the perfect cell, with the atoms held. Those are the states that were stable in r²SCAN or might become so, and the hybrid hasn't tested any other charge. The valence-band top is the perfect cell's highest level, moved by r²SCAN's step from its k-point to the true top, and the gap of 5.5 eV is HSE06's by our DFT code.", "As the Fermi level rises through the gap, the defect's charge goes from +1 to −1. (+1/−1) lies 0.96 eV above the valence-band top and 4.51 eV below the conduction-band bottom. It takes more than one electron at once (negative U), and there the charge 0 lies 0.53 eV higher.", "Counting from the valence-band top, the study from r²SCAN's energies, in the same gap, has (+1/−1) at 0.85 eV.", "At a charge of −1, it has 3 O at 1.86 to 2.72 Å, where Sr had 6 O at 2.42 to 2.94 Å (of which 3 O are now 3.12 to 3.74 Å away), and lies 0.7 Å off the site. At a charge of +1, it has 5 O at 1.95 to 2.90 Å, where Sr had 6 O at 2.42 to 2.94 Å (of which 1 O is now 3.66 Å away), and lies 0.8 Å off the site, and one O atom has moved 1.3 Å off its site.", "At a charge of +1, HSE06 leaves a force of 1.3 eV/Å, net of any in the perfect cell, on an atom, so that state might gain up to some tenths of an eV by relaxing.", "Not every starting structure settled in the search for a distortion that traps a hole at a charge of −1, so a lower state at a charge of 0 may have been missed.", "Places off the site weren't searched at a charge of −1, and so small an ion may lie lower at one. This Li has no valence electron left to give once the defect's charge is −1, so at +1 the further holes are on the host's atoms, some of which may have formed a new bond. Only the nearest neighbours are listed, so longer bonds may be left out.", "HSE06 often makes so wide a gap too narrow, by a few tenths of an eV or, in the widest, by over 2 eV, so levels may lie further from one edge or both than is given, and one just inside the true gap may be missed."]}, "run_times": {"this_property": ["Our DFT code, r²SCAN single point (56 atoms, 12 k-points): 36 s on 4 vCPUs (AMD EPYC).", "Our DFT code, HSE06 single point (56 atoms, 8 k-points): 2.8 min on 32 vCPUs (AMD EPYC).", "Our DFT code, r²SCAN single point with band energies (56 atoms, 30 k-points, bands at 4 k-points): 22 s on 16 vCPUs (AMD EPYC).", "Our DFT code, r²SCAN DFPT Γ-point phonons, permittivity and Born charges with their ground state (56 atoms, 12 k-points, further k-points of its own for the field's response): 6.8 min on 16 vCPUs (AMD EPYC).", "pydefect, finite-size charge corrections, 21 runs: 2 to 3 s each on 4 vCPUs, summing to 47 s.", "Its runs, timed or not, include those on the perfect crystal, and the semilocal search for the defect's structures."]}}